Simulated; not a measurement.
{"formula": "CaLa2Y2", "space_group": "R-3m", "property": "plasma frequency and Fermi velocity", "method": {"name": "r²SCAN", "program": "The DFT code and BoltzTraP2 26.3.1", "known_error": "In our tests on 28 metals, its plasma frequencies missed the measured ones by 13% in the median and were mostly too high, most of all in the magnets Fe and FeSn, at 1.7 and 2.6 times the measured."}, "notes": ["BoltzTraP2 interpolated the bands from 132 irreducible k-points. The sums over the Fermi surface are at 300 K, without spin–orbit coupling. The plasma frequency is Drude's, unscreened. All electrons are taken to have one mean free path λ, which isn't calculated. Correlations that make electrons heavier are left out.", "These are the figures of the magnetic order that is given, and can change much with that order.", "The remaining notes are on the crystal's structure and ground state.", "r²SCAN can give a metal moments that are too large, or that the real one lacks, and can choose the wrong order."], "values": {"plasma_frequency_eV": 2.36, "rms_fermi_velocity_1e5_m_per_s": 2.56, "resistivity_times_mean_free_path_1e-16_ohm_m2": 24.6, "lowest_plasma_frequency_eV": 2.21, "highest_plasma_frequency_eV": 2.44, "resistivity_times_mean_free_path_along_best_axis_1e-16_ohm_m2": 22.5, "resistivity_times_mean_free_path_along_worst_axis_1e-16_ohm_m2": 30.3}, "structure": {"cell": {"a": 3.732, "c": 46.362}, "sites": [["Ca", "3a", 0, 0, 0], ["La", "6c", 0, 0, 0.4041], ["Y", "6c", 0, 0, 0.1984]], "relaxed_in": "r²SCAN", "starting_structure": "a calculated one from the Alexandria database"}, "ground_state": {"method": "r²SCAN", "program": "dft", "energy_above_hull_meV_per_atom": 27, "magnetic_order": "antiferromagnetic"}, "notes_on_the_results": {"notes": ["The plasma frequency is 2.44 eV in the ab plane and 2.21 along c, with a root mean square of 2.36. On their own k-mesh, these sums have 1.22 states per eV and atom at the Fermi level.", "The resistivity times λ is 22.5 × 10⁻¹⁶ Ω m² in the ab plane and 30.3 along c, with a harmonic mean of 24.6."]}, "run_times": {"this_property": ["r²SCAN single point with band energies, 3 runs (5 atoms, 675 k-points, spin-polarised): from 38 s (bands at 44 k-points) to 52 s (bands at 320 k-points) on 16 vCPUs (AMD EPYC), summing to 2.1 min.", "BoltzTraP2, band interpolation and Boltzmann transport, 2 runs (5 atoms, 12 bands): 5 s (44 irreducible k-points) and 5 s (132 irreducible k-points) on 4 vCPUs (AMD EPYC).", "Together these used 35 vCPU-minutes."]}}